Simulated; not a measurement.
{"formula": "LiSbF6", "space_group": "R-3", "property": "point defect", "of": {"defect": "Mo on Sb's site"}, "method": {"name": "r²SCAN supercell at one k-point, searched from several starting structures in PBEsol, relaxed in VASP, given its energies by single points in our DFT code, corrected for its size, and set against HSE06's band edges", "program": "VASP 6.6.1 for the supercells' structures, with our DFT code for their energies, our DFT code for the band edges and the permittivity, and pydefect 0.10.1 for the correction", "known_error": "Twenty donors' levels were 0.15 eV from measured ones on average, but the seven deeper than 0.1 eV were 0.4 off and the worst 1.4; formation energies were 0.5 eV off for Schottky and Frenkel pairs, nearly all in halides, and a like calculation of neutral oxygen vacancies was 0.8 eV off. All those tests but the oxygen vacancies' had VASP's energies for the supercells, and not our DFT code's. The cells weren't relaxed again in our DFT code, which would usually change the energies only slightly. A capture's relaxation and emission peak are more sensitive to that."}, "notes": ["Charges from +1 to −1 were calculated, in a supercell of 64 atoms whose images lie 10.2 Å apart. There, at one mean-value k-point, away from Γ, VASP relaxed eleven defect structures with PBEsol, and then, with r²SCAN, the best at each charge that the defect held. A relaxation stops, often at its first step in the second functional, once it is predicted to gain under 4 meV more in the first or 8 meV in the second, and that gain is counted. One that runs out of steps may have up to 50 meV left. The size correction (after Kumagai and Oba) uses a static permittivity of 4.7 to 5.2 by axis.", "Where Mo has a partly filled d or f shell, its levels are less sure, since r²SCAN misplaces such a shell.", "The remaining notes are on the crystal's structure and ground state.", "The gap of a halide in r²SCAN is typically 25 to 35% too narrow, by our tests."], "caution": "Some of these results are doubtful; see the notes after them.", "structure": {"cell": {"a": 5.09, "c": 13.609}, "sites": [["Li", "3a", 0, 0, 0], ["Sb", "3b", 0, 0, 0.5], ["F", "18f", 0.0113, 0.3856, 0.2471]], "relaxed_in": "r²SCAN", "starting_structure": "a calculated one from the Materials Project"}, "values": {"host_band_gap_eV": 7.76, "stable_charges": [1, 0, -1], "transition_levels": [{"charges": "+1/0", "above_valence_band_eV": 4.44, "below_conduction_band_eV": 3.32}, {"charges": "0/-1", "above_valence_band_eV": 6.74, "below_conduction_band_eV": 1.03}], "formation_energy_with_fermi_level_at_valence_band_top_eV": {"+1": -4.43, "0": 0.01, "-1": 6.75}, "formation_energy_with_fermi_level_in_mid_gap_eV": -0.55, "growth_for_these_energies": {"favours_the_defect": "most", "chemical_potentials_from_elements_at_0_K_eV": {"Mo": -5.35, "Sb": -4.39}, "in_equilibrium_with": ["solid LiMoF₆ (structure by analogy)"]}, "unpaired_electrons": {"+1": 0, "0": 1, "-1": 2}, "capture_of_a_carrier": {"charge_before": 0, "captures": "hole", "zero_phonon_line_eV": 4.44, "relaxation_energy_eV": 1.37, "mean_phonon_energy_meV": 73, "huang_rhys_factor": null, "classical_barrier_to_nonradiative_capture_eV": null, "emission_peak_if_radiative_eV": 3.08, "emission_width_at_300_K_eV": 0.79}}, "ground_state": {"method": "r²SCAN", "program": "our DFT code", "energy_above_hull_meV_per_atom": 0, "magnetic_order": "none"}, "notes_on_the_results": {"notes": ["Aligned by the mean electrostatic potential, HSE06's valence-band top lies 1.16 eV below r²SCAN's, and its conduction-band bottom 0.48 eV above r²SCAN's, whose gap is 6.12 eV with the supercell's settings. These values leave out spin–orbit coupling, which hardly changes the ground state's gap. Unless it is said below, a deep level stays put while those edges move, so its depth changes by that edge's shift.", "The formation energies and levels are from single points in our DFT code with r²SCAN, at the same k-point, on the structures that VASP relaxed: the perfect cell's and the defect's at charges of +1, 0 and −1. The elements' energies are our DFT code's too, as the chemical potentials are. The structures, the spins, the orbitals that decide which states count and the relaxation that follows a capture are VASP's. So are r²SCAN's own gap and band edges above, and the energy by which the perfect crystal traps a carrier, which therefore compares only roughly with the energies here.", "At a charge of +1, it has 6 F at 1.84 Å, where Sb had 6 F at 1.89 Å. At a charge of 0, with one unpaired electron and 88% of the atoms' spin on one Mo, it has 6 F at 1.88 to 1.91 Å, where Sb had 6 F at 1.89 Å. At a charge of −1, with two unpaired electrons and 91% of the atoms' spin on one Mo, it has 6 F at 1.97 Å, where Sb had 6 F at 1.89 Å.", "At a charge of 0 the defect can capture a hole from the valence-band top, which frees 4.44 eV. The atoms then move, by 1.8 amu^½ Å in mass-weighted distance, and give 1.37 eV to phonons, so the emission peaks at 3.08 eV. Of that relaxation, 0.66 eV is the correction for the cell's size, mostly for the ions' polarisation beyond it. The motion and its forces are only those within the cell. By the forces that set off that motion, the phonons' mean energy is 73 meV. That makes the band 0.74 eV wide at half its height in the cold, and 0.79 eV at 300 K. The classical barrier to capture and the Huang–Rhys factor are too sensitive to the small forces that were left on the initial structure to be given. Any error in HSE06's gap passes into these energies. Stiff modes rule the phonons' mean energy, so a Huang–Rhys factor made from it would be a lower bound. This isn't the light of a transition within Mo's own d or f shells, which wasn't calculated. The hole is taken from its band's edge, though by this method it first traps itself in this crystal, by 1.75 eV, which would lower the zero-phonon line by as much. In our tests in GaN, this method's emission peaks were 0.15 to 0.9 eV too low.", "F₂ is taken as no richer than at 1000 K and 1 bar, and all else is at 0 K. With the Fermi level less than 4.43 eV above the valence-band top, or less than 1.02 eV below the conduction-band bottom, its energy is below zero, so it would form until it had pushed the Fermi level back.", "By this method, the last electron at a charge of −1 is bound hardly more deeply, if at all, than one that traps itself in the perfect crystal, which gains 1.34 eV with its self-interaction avoided. So it may belong or pass to the host, and that charge may not be stable. Each charge's spin was chosen at a k-point that splits degenerate levels, and in PBEsol unless another came close there, so a higher one may be the true one. Only the nearest neighbours are listed, so longer bonds may be left out. HSE06 often makes so wide a gap too narrow, by a few tenths of an eV or, in the widest, by over 2 eV, so levels may lie further from one edge or both than is given, and one just inside the true gap may be missed. The edges' error also passes into the formation energies of charged states, and of those with a shallow or localised carrier.", "The remaining notes are on the crystal's structure and ground state.", "Learned potentials relaxed some other structures of this formula and put them higher, and DFT didn't calculate them, so one may still be lower."]}, "run_times": {"this_property": ["Our DFT code, r²SCAN single point (8 atoms, 98 k-points): 5 s on 4 vCPUs (AMD EPYC).", "Our DFT code, HSE06 single point with band energies (8 atoms, 4×4×4 k-mesh, bands at 1 k-point): 11 s on 16 vCPUs (AMD EPYC).", "Our DFT code, r²SCAN single point with band energies (8 atoms, 6×6×6 k-mesh, bands at 4 k-points): 4 s on 4 vCPUs (AMD EPYC).", "Our DFT code, r²SCAN DFPT Γ-point phonons, permittivity and Born charges with their ground state (8 atoms, 98 k-points, further k-points of its own for the field's response): 11 s on 16 vCPUs (AMD EPYC).", "pydefect, finite-size charge corrections, 12 runs: 2 s each on 4 vCPUs, summing to 24 s.", "Our DFT code, r²SCAN single point, 4 runs (64 atoms, 1 k-point): from 15 s to 50 s (spin-polarised) on 4 vCPUs (Intel Xeon), summing to 2.2 min.", "Its runs, timed or not, include those on the perfect crystal, and any on an element, but not those behind its hull of competing phases."]}}